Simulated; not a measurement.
{"formula": "MgAg3Au", "space_group": "Cmcm", "property": "electric field gradients and quadrupole couplings", "method": {"name": "r²SCAN", "program": "dft", "known_error": "These runs use's own PAW data, which differ from the ground state's."}, "notes": ["The gradients are for atoms at rest. Vzz is the tensor's principal value of largest size. A coupling is the size of eQVzz/h, for the isotope's tabulated quadrupole moment Q (Stone, IAEA, INDC(NDS)-0833, 2021). A site's number counts its element's sites in the structure's order.", "Spin–orbit coupling is left out, which can move the gradients at and beside Au. In our tests it moved some heavy elements' by next to nothing, and Bi's in Bi₂Se₃ by over half."], "caution": "Some of these results are doubtful; see the notes after them.", "structure": {"cell": {"a": 4.103, "b": 21.168, "c": 3.987}, "sites": [["Mg", "4c", 0, 0.1501, 0.25], ["Ag", "4c", 0, 0.5494, 0.25], ["Ag", "4c", 0, 0.7501, 0.25], ["Ag", "4c", 0, 0.9497, 0.25], ["Au", "4c", 0, 0.3508, 0.25]], "relaxed_in": "r²SCAN", "starting_structure": "a calculated one from the Alexandria database"}, "values": {"sites": {"Mg": {"Vzz_1e21_V_per_m2": 0.42, "asymmetry": 0.15, "isotope": "25Mg", "quadrupole_coupling_size_MHz": 2.0, "highest_NQR_line_MHz": 0.597}, "Ag1": {"Vzz_1e21_V_per_m2": -2.26, "asymmetry": 0.74}, "Ag2": {"Vzz_1e21_V_per_m2": null}, "Ag3": {"Vzz_1e21_V_per_m2": -2.97, "asymmetry": 0.5}, "Au": {"Vzz_1e21_V_per_m2": -11.5, "asymmetry": 0.04, "Vzz_axis": "along b", "isotope": "197Au", "quadrupole_coupling_size_MHz": 151, "highest_NQR_line_MHz": 75.8}}}, "ground_state": {"method": "r²SCAN", "program": "dft", "energy_above_hull_meV_per_atom": 32, "magnetic_order": "none"}, "notes_on_the_results": {"notes": ["In 10²¹ V/m², Vzz comes out as +0.31 (asymmetry 0.91) at Ag2. That isn't given as a value, since it changes much with the k-points.", "At Au, a coarser mesh of k-points changes the gradient by 5%.", "By Löwdin's projections in the DFT code, Au's d orbitals hold 9.82 electrons, and dxy + dx²−y² − (dxz + dyz)/2 − dz² is +0.01, with z along the axis of Vzz. These counts move charge from anions to cations, so they compare only between sites with like neighbours, and to about 0.03 electron. A positive imbalance makes Vzz more positive, but uneven p orbitals, which aren't counted, often outweigh it.", "The gradient at Au is less sure than the known error says. Those of linear gold(I) were 11 to 38% too small, and those of square-planar gold(III) up to 1.9 mm/s off, most of all where the measured one is near zero.", "At Mg, Ag1 and Ag3, a coarser mesh of k-points may change the gradient by up to a quarter, or by 0.04 × 10²¹ V/m² where it is small.", "Where the asymmetry is near 1, Vzz's sign and axis say little."]}, "run_times": {"this_property": ["r²SCAN single point with electric field gradients (10 atoms, 2,340 k-points): 65 s on 16 vCPUs (Intel Xeon).", "r²SCAN single point with electric field gradients on a coarser k-mesh as a check (10 atoms, 1,024 k-points): 25 s on 4 vCPUs (AMD EPYC).", "r²SCAN single point (10 atoms, 528 k-points): 37 s on 4 vCPUs (AMD EPYC).", "Together these used 21 vCPU-minutes."]}}